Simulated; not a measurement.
{"formula": "Sn3GeO8", "space_group": "Immm", "property": "vacancy", "of": {"defect": "O vacancy", "site": ["O", "4h", 0, 0.2028, 0.5], "charge": 0}, "method": {"name": "r²SCAN supercell, relaxed in a fixed cell", "program": "dft", "known_error": "In 25 pure metals the vacancy's energy was 0.3 eV from the measured one on average and up to 1.1 eV off, and O's in twelve oxides 0.8 eV and up to 1.9; no alloy or metallic compound was checked, and of magnetic compounds only two oxides, whose O vacancies were 0.3 and 0.9 eV too high."}, "notes": ["It is in a supercell of 96 atoms that repeats every 11.2 Å.", "In the compound the chemical potential of O is at most its element's, and wherever it is lower, the vacancy costs less by as much.", "Only the neutral defect was calculated, though in a crystal with a gap a charged one may cost less.", "An element's sites are numbered in the order in which the structure lists them.", "The values leave out spin–orbit coupling.", "The remaining notes are on the crystal's structure and ground state.", "The gap of an oxide of Zn, Cd, In or tetravalent Sn in r²SCAN is often half the real one."], "structure": {"cell": {"a": 6.239, "b": 6.609, "c": 6.627}, "sites": [["Sn", "2a", 0, 0, 0], ["Sn", "4f", 0.2494, 0.5, 0], ["Ge", "2b", 0, 0.5, 0.5], ["O", "4g", 0, 0.3028, 0], ["O", "4h", 0, 0.2028, 0.5], ["O", "8m", 0.2675, 0, 0.1874]], "relaxed_in": "r²SCAN", "starting_structure": "an ordered model of a disordered alloy, made by putting other elements into a structure from the Materials Project or the Crystallography Open Database and relaxing it with the learned potential PET-OMat"}, "values": {"formation_energy_with_its_atom_put_in_its_element_eV": 4.03, "the_same_with_no_atom_moved_eV": 4.64, "element_as": "O₂ molecules", "change_of_net_moment_muB": 0.0}, "ground_state": {"method": "r²SCAN", "program": "dft", "energy_above_hull_meV_per_atom": 35, "magnetic_order": "none"}, "notes_on_the_results": {"notes": ["Of the sites that DFT relaxed, the cheapest is O2.", "Relaxing moves the nearest atoms: 1 Ge by 0.28 Å outwards; 2 Sn by 0.11 Å inwards on average.", "The crystal's gap in r²SCAN is 1.77 eV, and the vacancy leaves 2.0 electrons in it, about 0.9 eV above the valence band (from 0.6 to 1.0 eV in this cell).", "A learned potential (PET-OMat) gave DFT its first guesses, and found no other low minimum by pushing the atoms around this vacancy. Also relaxed: O1, 0.25 eV higher (its largest move is Sn's 0.17 Å and its highest filled level lies about 0.8 eV above the valence band); O3, 0.44 eV higher (its largest move is Sn's 0.30 Å, its shortest new contact is Sn–Sn at 3.19 Å and its highest filled level lies about 1.0 eV above the valence band)."]}, "run_times": {"this_property": ["The learned potential PET-OMat, relaxations of a supercell with a vacancy (95 atoms, 3 defect positions): 2.6 min on 16 vCPUs (AMD EPYC).", "r²SCAN relaxation in a fixed cell, 5 runs (4 k-points): from 28 s (95 atoms, 4 steps) to 52 s (95 atoms, 9 steps) on 16 vCPUs (AMD EPYC), summing to 3.2 min.", "r²SCAN single point, 10 runs (95 atoms): from 22 s (4 k-points) to 44 s (4 k-points, spin-polarised) on 16 vCPUs (AMD EPYC), summing to 5.4 min.", "r²SCAN single point, 4 runs: from 6 s (12 atoms, 32 k-points) to 74 s (95 atoms, 4 k-points) on 4 vCPUs (AMD EPYC), summing to 2.4 min.", "Together these used 3.1 vCPU-hours.", "Its runs, timed or not, include those on the perfect crystal, but not any shared ones behind its element's energy."]}}